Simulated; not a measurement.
{"property": "capture of carriers at a defect's level", "host": "zinc-blende GaAs", "formula": "GaAs", "space_group": "F-43m", "defect": "S on a site of As next to Se on a site of As", "symbol": "S_As–Se_As", "level": "(+1/0)", "series": ["Capture at the levels of S_As–Se_As in zinc-blende GaAs", "Capture at the (+1/0) level of S_As in zinc-blende GaAs, alone and with a neighbouring defect", "Capture at the (+1/0) level of Se_As in zinc-blende GaAs, alone and with a neighbouring defect"], "method": "Every value is calculated by DFT, and not measured, in our plane-wave PAW DFT code. Each is under its method's name: the screened hybrid HSE06; DD-r²SCAN, which is r²SCAN with a share of 1/ε∞ = 0.086 of unscreened exact exchange; the middle-range hybrid HISS; or plain r²SCAN, whose gap is too narrow. The cell has 216 sites, on r²SCAN's lattice, with one mean-value k-point and smooth cutoffs centred on 300 eV (HSE06 and HISS) and 450 eV (DD-r²SCAN and r²SCAN). The defect's runs and the band edges take large frozen cores for As. Each charge's start came from a search of many sites, shapes and spins in r²SCAN and HSE06, on an earlier build. HSE06 relaxed those starts. To find two states that a downhill path joins, one charge's structure is then given the other charge and relaxed. Each method relaxed both states at those spins, and followed each along the line through the minima, with closed shells kept unpolarised. Lower electronic states were searched for at both minima's structures, and not at the other points. The points take a looser SCF tolerance than the default, which moved a test's energy by under 0.2 meV. Where the carrier leaves its orbital on the defect, the difference of the two curves is extended as a straight line. Levels have Kumagai and Oba's correction (Phys. Rev. B 89, 195205), and count from that method's own band edges. The ions beyond the cell are added, as a second vibration that a point charge displaces, to the relaxation energies, Huang–Rhys factors, light, barriers and cross-sections. Cross-sections follow Alkauskas, Yan and Van de Walle (Phys. Rev. B 90, 075202), on each method's anharmonic curves. All take HSE06's electron–phonon coupling with the bands within 26 meV of the edge, uncorrected for the cell's charge, and a point charge's Sommerfeld factor at HSE06's harmonic mean mass. That analysis is by our own code. There is no spin–orbit coupling, dispersion term, vibrational entropy or narrowing of the gap by vibrations.", "lab_check": {"result": "This kind missed most of the marks that were set before it was compared with measurements. Only its levels passed. The figures are HSE06's, mostly for Si, Ge and GaN, and no gate oxide or silicon nitride was checked.", "levels": "Passed in HSE06 and DD-r²SCAN, and missed in the other two. 55 of 57 were found, and missed by 0.13 eV on average (10% of the gap), and by up to 0.67. DD-r²SCAN's missed by 0.13, HISS's by 0.18 and r²SCAN's by 0.28. Differences within a host missed by 0.14 eV, which is 90% of their mean size, though those over 0.2 eV had the right sign in 93% of pairs. The only three in oxides (Ga₂O₃ and ZnO) were all about 0.4 eV too shallow (34 to 71% of their depth). HSE06's gaps of GaN and AlN are 8% too narrow, and the other hybrids' 5 to 16% too wide. Oxides' gaps may be further off.", "relaxation_energies": "Missed. 20 were too large by 0.17 eV on average (53% of the measured mean), as an offset and not a factor, and the other hybrids' were larger still. In GaN about 0.07 eV of that comes from how the measured ones are defined. Changes within a host were good to 28%, and those over 0.1 eV had the right sign in 96% of pairs. Ten phonon energies were 37% too low, largely as they leave out the ions beyond the cell.", "light": "Missed. All 16 energies were too low, by 0.45 eV on average (17%; DD-r²SCAN's missed by 12% and HISS's by 11%) and by up to 1.3 in ZnO, though changes over 0.2 eV within a host all had the right sign. Ten widths in GaN were within 11% on average, but their order was unreliable.", "cross_sections": "Missed badly. 30 of 44 got a value. The 16 that release under three times their relaxation energy were off by a median factor of 10, and by up to 10⁵. The other 14 were off by a median factor of about 6,000, and by up to 10¹⁰ or more, nearly all too low, as were all 7 at attractive centres.", "barriers": "Missed. The cross-sections' own had a value for only 11, which missed by 0.02 eV on average, or as much as their size. Of the 16 classical barriers on the curves, 8 were under 0.1 eV, and the rest were 0.12 to 2.3 eV. So a high barrier or a small cross-section here doesn't show that the real capture is slow."}, "known_error": "A random sample, of 69 levels of 25 defects, was repeated in HSE06 in a cell about twice as large, at one k-point. In gaps over 2 eV the levels moved by 0.3% of the gap on average, the relaxation energies by 1.5% of their mean and the barriers by 5% of theirs. In narrower gaps those were 1.3%, 7% and 27%, the last mostly in a few cases. Cross-sections typically moved under twofold, but at worst by over 10⁵ (in Ge). By the later, fuller set of those repeats, about one in nine distances between the minima, and one in seven Huang–Rhys factors, moved by 10% or more. Searching 26 crossings in all coordinates changed their barriers by about 20% of their mean, and lowered 5 by over 0.1 eV. In a small cell, VASP's HSE06 repeated 172 sums of the two relaxation energies to 0.3% of their mean in the wider gaps, and to 0.5% in the narrower. In one more it ended in another electronic state, and was 55% higher. A barrier that rests on an extended curve is rough. Searching 61 defects again, with three times the random moves, found a lower state at 7 of their 183 stable charges (4%).", "definitions": "Q is the mass-weighted distance along the straight line from the higher charge's minimum (x = 0) to the lower's (x = 1). A charge's relaxation energy is its energy at the other's structure above its own minimum. Its phonon energy is from the cell's curvature along Q about that minimum, and its Huang–Rhys factor counts the phonons in its relaxation. A barrier on the curves is the least classical energy at which the two states meet, with the carrier at its band's edge. Tunnelling or a crossing off the line can make a real activation energy far lower, and a repulsive centre's field adds to it. Marcus's is (released − λ)²/4λ, for the mean relaxation energy λ, where the two are within twofold. A capture is inverted if it releases more than the final charge's relaxation energy. Light's energies are vertical ones, between the level and that band's edge. They're given where they lie in the gap and both charges keep the carrier on the defect, and don't show that it glows. A width is at half height, for a Gaussian. It takes one vibration along the line for all those in the cell, and so is narrower than they would give wherever soft and stiff ones both take part. A cross-section is for direct capture by many phonons alone, into one final structure, and is the coefficient over √(3kT/m), with the density-of-states mass. It leaves out capture through excited or hydrogen-like states, other vibrations, Auger capture and light, so a real one can be far larger. The carrier is taken to be in its band, though many oxides trap holes by themselves. A host's atom between the sites, with an empty site beside it, has sometimes just swung aside by about 1 Å, with its bonds whole. A small v is a vacancy.", "notes_with_values_in_HSE06_unless_they_name_another_method": ["Some of these results are doubtful; see the notes after them."], "band_gap_eV": {"HSE06": 1.35, "DD-r²SCAN": 1.35, "HISS": 1.72, "r²SCAN": 0.96}, "level_above_valence_band_eV": {"HSE06": 0.69, "DD-r²SCAN": 0.69, "HISS": 0.86, "r²SCAN": 0.48}, "distance_between_the_minima_u½Å": {"HSE06": 10.32, "DD-r²SCAN": 10.18, "HISS": 10.26, "r²SCAN": 10.2}, "longest_move_of_an_atom_Å": {"HSE06": 1.03, "DD-r²SCAN": 1.0, "HISS": 1.01, "r²SCAN": 1.0}, "part_of_each_relaxation_energy_from_ions_beyond_the_cell_eV": 0.01, "states": [{"charge": 1, "net_spin_μB": 1, "structure_in_HSE06": "One S lies on a 4-fold site of As, with 4 Ga at 2.43 to 2.48 Å. One Se lies on a 4-fold site of As, with 3 Ga at 2.49 to 2.50 Å. Those two atoms are 4.04 Å apart.", "relaxation_is_a_rough_one_from_an_extended_curve_in": "HSE06, DD-r²SCAN and r²SCAN", "relaxation_energy_eV": {"HSE06": 0.88, "DD-r²SCAN": 0.83, "HISS": 0.94, "r²SCAN": 0.79}, "phonon_energy_meV": {"HSE06": 16, "DD-r²SCAN": 15, "HISS": 16, "r²SCAN": 15}, "Huang_Rhys_factor": {"HSE06": 54.0, "DD-r²SCAN": 53.0, "HISS": 58.0, "r²SCAN": 51.0}}, {"charge": 0, "net_spin_μB": 0, "structure_in_HSE06": "One Ga lies between the sites, with 1 S at 2.33 Å, 1 Ga at 2.50 Å and 2 As at 2.52 Å. One S lies between the sites, with 3 Ga at 2.33 Å. One Se lies on a 4-fold site of As, with 3 Ga at 2.46 to 2.48 Å. A 4-fold site of As is empty, 1.81 Å from the Ga, 1.03 Å from the S and 4.03 Å from the Se. A 4-fold site of Ga is empty, 1.31 Å from the Ga, 2.41 Å from the S and 2.47 Å from the Se. The two empty sites are 2.45 Å apart.", "relaxation_energy_eV": {"HSE06": 0.81, "DD-r²SCAN": 0.83, "HISS": 0.93, "r²SCAN": 0.76}, "phonon_energy_meV": {"HSE06": 17, "DD-r²SCAN": 17, "HISS": 17, "r²SCAN": 17}, "Huang_Rhys_factor": {"HSE06": 48.0, "DD-r²SCAN": 49.0, "HISS": 53.0, "r²SCAN": 45.0}}], "electron_capture": {"reaction": "S_As–Se_As(+1) + e⁻ → S_As–Se_As(0)", "centre": "attractive", "energy_released_eV": {"HSE06": 0.65, "DD-r²SCAN": 0.66, "HISS": 0.86, "r²SCAN": 0.48}, "barrier_on_the_curves_eV": {"HSE06": 0.07, "DD-r²SCAN": 0.06, "HISS": 0.02, "r²SCAN": 0.15}, "Marcus's_barrier_eV": {"HSE06": 0.01, "DD-r²SCAN": 0.01, "HISS": 0.0, "r²SCAN": 0.03}, "no_cross_section": "No usable electron–phonon coupling was obtained."}, "hole_capture": {"reaction": "S_As–Se_As(0) + h⁺ → S_As–Se_As(+1)", "centre": "neutral", "energy_released_eV": {"HSE06": 0.69, "DD-r²SCAN": 0.69, "HISS": 0.86, "r²SCAN": 0.48}, "barrier_rests_on_an_extended_curve_in": "HSE06, DD-r²SCAN and r²SCAN", "barrier_on_the_curves_eV": {"HSE06": 0.03, "DD-r²SCAN": 0.02, "HISS": 0.01, "r²SCAN": 0.08}, "Marcus's_barrier_eV": {"HSE06": 0.01, "DD-r²SCAN": 0.01, "HISS": 0.0, "r²SCAN": 0.03}, "no_cross_section": "No usable electron–phonon coupling was obtained."}, "agreement_between_methods": {"the_level_lies": {"in the gap's upper half": "HSE06, DD-r²SCAN and r²SCAN", "in the gap's lower half": "HISS"}, "the_lower_barrier_on_the_curves_is": {"neither, within 0.05 eV or both too high": "HSE06, DD-r²SCAN and HISS", "the hole's": "r²SCAN"}, "the_electron's_capture_is": {"not inverted": "HSE06, DD-r²SCAN, HISS and r²SCAN"}, "the_hole's_capture_is": {"not inverted": "HSE06, DD-r²SCAN, HISS and r²SCAN"}, "range_of_λ_among_the_hybrids_as_percent_of_its_mean": 13}, "atoms_in_HSE06": {"orbital_that_takes_the_carrier": "By Löwdin's projections at x = 0.44 and one k-point, which can make like atoms differ, it has 25% on Ga3 (mostly p), 13% on Ga4 (mostly p) and 12% on S1 (mostly p), and 10% on the half of the atoms that is furthest from the defect.", "bonds_and_near_distances_that_change_most_Å_from_+1_to_0": ["S1–Ga4 2.484 → 3.533", "Ga3–Ga4 3.211 → 2.500", "Ga3–S1 2.451 → 2.326", "As1–Ga4 2.461 → 2.573", "Ga2–S1 2.434 → 2.334", "Ga1–S1 2.434 → 2.334"], "columns": "atom | place at x = 0, in Å from the defect's middle | move to x = 1, in Å | moments at x = 0 and 1, in μB | Bader charges likewise", "nearest_atoms": ["S1 | -0.10 1.43 -1.43 | -0.51 -0.63 0.63 | 0.08 0.00 | -0.99 -0.99", "Se1 | 0.10 -1.43 1.43 | -0.04 -0.07 0.07 | 0.00 0.00 | -0.83 -0.79", "Ga1 | -1.43 -0.07 -2.81 | -0.06 -0.06 0.06 | 0.02 0.00 | 0.90 0.93", "Ga2 | -1.43 2.81 0.07 | -0.06 -0.06 0.06 | 0.02 0.00 | 0.90 0.93", "Ga3 | 2.00 0.53 -0.53 | -0.28 0.32 -0.32 | 0.28 0.00 | 0.70 0.69", "Ga4 | 1.50 2.77 -2.77 | 0.31 -0.16 0.16 | 0.04 0.00 | 0.88 0.60", "Ga5 | -1.38 -2.92 0.08 | -0.03 -0.01 0.01 | 0.00 0.00 | 0.88 0.88", "Ga6 | -1.38 -0.08 2.92 | -0.03 -0.01 0.01 | 0.00 0.00 | 0.88 0.88", "Ga7 | 1.46 -2.91 2.91 | -0.04 -0.03 0.03 | 0.00 0.00 | 0.88 0.88", "As1 | 0.05 4.18 -4.18 | 0.12 -0.16 0.16 | 0.01 0.00 | -0.81 -0.79", "As2 | 2.92 1.41 1.54 | -0.09 0.00 -0.20 | 0.08 0.00 | -0.80 -0.81", "As3 | 2.92 -1.54 -1.41 | -0.09 0.20 0.00 | 0.08 0.00 | -0.80 -0.81", "As4 | 2.88 1.32 -4.18 | 0.14 0.03 -0.13 | 0.02 0.00 | -0.80 -0.82", "As5 | 2.88 4.18 -1.32 | 0.14 0.13 -0.03 | 0.02 0.00 | -0.80 -0.82"]}, "curves_in_HSE06": {"columns": "x | Q in u½Å | the cell's energy in eV above its own minimum, of S_As–Se_As(+1) | of S_As–Se_As(0). Brackets mark a point that the curve leaves out, as one charge's electrons are changing their state there or before it, and a dash one that wasn't obtained.", "points": ["-0.60 | -6.24 | 2.687 | (3.691)", "-0.49 | -5.03 | 1.466 | (2.478)", "-0.35 | -3.65 | 0.644 | 1.632", "-0.24 | -2.43 | 0.245 | 1.187", "0.00 | 0.00 | 0.000 | 0.799", "0.11 | 1.15 | 0.034 | 0.738", "0.22 | 2.29 | 0.112 | 0.697", "0.33 | 3.44 | 0.205 | 0.640", "0.44 | 4.59 | 0.294 | 0.549", "0.56 | 5.73 | 0.376 | 0.424", "0.67 | 6.88 | 0.460 | 0.281", "0.78 | 8.03 | 0.559 | 0.144", "0.89 | 9.18 | 0.684 | 0.041", "1.00 | 10.32 | (0.822) | 0.000", "1.21 | 12.51 | (1.060) | 0.196", "1.36 | 14.07 | – | 0.627", "1.53 | 15.75 | – | 1.415", "1.69 | 17.48 | – | 2.603"]}, "host_crystal": {"primitive_cell_Å": ["2.8340 -2.8341 0.0000", "-2.8340 0.0000 -2.8340", "2.8340 2.8341 0.0000"], "supercell_matrix": [[3, 6, 3], [3, 0, 3], [3, 0, -3]], "nearest_image_Å": 17, "means_over_directions_in_r²SCAN": {"optical_permittivity": 11.67, "static_permittivity": 13.6, "mean_longitudinal_optical_phonon_meV": 36}, "masses_of_one_band_and_valley_in_HSE06": {"electron": {"density_of_states": 0.061, "harmonic_mean": 0.061}, "hole": {"density_of_states": 0.58, "harmonic_mean": 0.13}}}, "notes_on_the_results": {"notes_with_values_in_HSE06_unless_they_name_another_method": ["S_As–Se_As(+1) is never the lowest charge (a negative U), by at least 0.47 eV: +2 and 0 are equal at 1.17 eV from the valence band's edge.", "In S_As–Se_As(0), S has left its site.", "In the search for starts this pair at +1 lay above its separated parts at every Fermi level, so there it isn't bound, and would last only while they can't move.", "In HSE06, DD-r²SCAN, HISS and r²SCAN an atom moves by over 0.6 Å, so one straight vibration describes the change only roughly.", "In this host bonds that should be equal can come out slightly unequal. "]}, "run_times": ["HSE06 relaxation and search for lower electronic states in our DFT code, 3 runs (216 atoms): 32 to 43 s each on one H100.", "HSE06 in our DFT code: both charges' relaxations, the points of both curves, and the searches for lower electronic states (216 atoms): 313 s on one H100.", "HSE06 relaxation of the perfect supercell, and band edges in the primitive cell, in our DFT code (216 atoms): 13 s on one H200.", "HSE06 electron–phonon couplings with the band edges in our DFT code (216 atoms): 119 s on one H100.", "DD-r²SCAN in our DFT code: both charges' relaxations, the points of both curves, and the searches for lower electronic states (216 atoms): 597 s on one H100.", "DD-r²SCAN relaxation of the perfect supercell, and band edges in the primitive cell, in our DFT code (216 atoms): 23 s on one H100.", "HISS in our DFT code: both charges' relaxations, the points of both curves, and the searches for lower electronic states (216 atoms): 371 s on one H100.", "HISS relaxation of the perfect supercell, and band edges in the primitive cell, in our DFT code (216 atoms): 24 s on one H100.", "r²SCAN in our DFT code: both charges' relaxations, the points of both curves, and the searches for lower electronic states (216 atoms): 3,584 s on 32 vCPUs (Intel Xeon 6975P-C).", "r²SCAN relaxation of the perfect supercell, and band edges in the primitive cell, in our DFT code (216 atoms): 41 s on 32 vCPUs (AMD EPYC)."]}